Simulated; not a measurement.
{"formula": "Cs3Tl3PbI8", "space_group": "R-3m", "property": "relaxed structure and formation energy", "method": {"name": "r²SCAN+rVV10", "program": "dft"}, "notes": ["A learned potential took the relaxation's first steps, and DFT finished it. No distortion of lower symmetry was looked for, except any that an order of spins or orbitals brings, so the crystal may be unstable against one.", "The values with spin–orbit coupling rest on a further run, with no atom moved. All the others leave it out. In our tests on four compounds of Pb, formation energies lay 0.12 eV per atom below measured enthalpies on average without the coupling, and 0.03 below with it.", "The hull is built from a list of measured and predicted phases of these elements, in the same method. Most of those were relaxed by a learned potential and then loosely by DFT, which in a few left the potential's cell as it was.", "Without spin–orbit coupling, which lowers free atoms of Tl, Pb, Bi and Po, the cohesive energy is too high.", "A label such as I1 counts that element's sites, in the structure's order.", "The formation energy is relative to bcc Cs, hcp Tl, fcc Pb and solid I₂.", "Our list of phases has no other structure of this formula, so none was compared.", "Without spin–orbit coupling, the gap in r²SCAN+rVV10 of a halide of Tl or Pb is typically about 10% too narrow.", "With spin–orbit coupling a gap in r²SCAN+rVV10 is usually too narrow, so it needn't be nearer the real one than the gap without."], "structure": {"cell": {"a": 9.954, "c": 26.634}, "sites": [["Cs", "9d", 0.5, 0, 0.5], ["Tl", "9e", 0.5, 0, 0], ["Pb", "3a", 0, 0, 0], ["I", "6c", 0, 0, 0.2587], ["I", "18h", 0.1554, 0.8446, 0.0698]], "relaxed_in": "r²SCAN+rVV10", "before_relaxation": {"source": "a calculated one from the Alexandria database", "space_group": "R-3m", "cell": {"a": 10.257, "c": 26.76}, "sites": [["Cs", "9d", 0.5, 0, 0.5], ["Tl", "9e", 0.5, 0, 0], ["Pb", "3a", 0, 0, 0], ["I", "6c", 0, 0, 0.2584], ["I", "18h", 0.1537, 0.8463, 0.0692]]}}, "values": {"formation_energy_eV_per_atom": -1.114, "energy_above_hull_meV_per_atom": 55, "cohesive_energy_eV_per_atom": 2.72, "band_gap_eV": 3.13, "gap_is_direct": false, "least_direct_gap_eV": 3.27, "density_g_per_cm3": 4.87, "volume_Å3_per_atom": 50.79, "magnetic_order": "none", "formation_energy_with_spin_orbit_eV_per_atom": -1.056, "band_gap_with_spin_orbit_eV": 2.6, "least_direct_gap_with_spin_orbit_eV": 2.7, "dimensions_of_bonding": 3, "is_polar": false, "nearest_neighbours_Å": {"Pb–I": 3.26, "Tl–I": 3.49, "Cs–I": 3.78}, "neighbours": {"Cs": "6 I (2 at 3.78 and 4 at 3.79 Å) [CsI₆ octahedron, angles 75 to 105°]", "Tl": "6 I (2 at 3.49 and 4 at 3.51 Å) [TlI₆ octahedron, angles 82 to 98°]", "Pb": "6 I at 3.26 Å [PbI₆ octahedron]", "I1": "3 Tl at 3.49 Å and 3 Cs at 3.78 Å", "I2": "1 Pb at 3.26 Å, 2 Tl at 3.51 Å and 2 Cs at 3.79 Å"}, "lowest_mixture_of_other_formulas": [{"formula": "TlI", "space_group": "Cmcm", "share_of_atoms": 0.4, "formation_energy_eV_per_atom": -0.724, "structure_is_from": "the Materials Project"}, {"formula": "CsPbI3", "space_group": "Pnma", "share_of_atoms": 0.333, "formation_energy_eV_per_atom": -1.196, "structure_is_from": "the Materials Project"}, {"formula": "CsI", "space_group": "Pm-3m", "share_of_atoms": 0.267, "formation_energy_eV_per_atom": -1.802, "structure_is_from": "the Materials Project"}], "energy_above_that_mixture_meV_per_atom": 55}, "notes_on_the_results": {"notes": ["Through its 6 I, Tl shares edges with 4 Tl and 2 Pb. Through its 6 I, Pb shares edges with 6 Tl. That count leaves out Cs.", "No moments survive from a start with parallel spins.", "The band gap is indirect, from the zone-boundary point k = (0.5, 0, 0.5) to the zone-boundary point k = (0, 0, 1.5). The least direct gap lies at the zone-boundary point k = (0, 0, 1.5). Here k is in the reciprocal axes of the conventional cell."], "on_the_method": {"known_error": "On compounds with a large volume per atom in our tests, it missed measured formation enthalpies by 0.06 eV per atom and volumes by 1.7% on average. Its competing phases and elements may have used any of our builds. Put on one zero, their energies agreed within 0.13 meV per atom in nine of ten, but about one magnetic run in fifty ended in another state."}}, "run_times": {"relaxation_and_ground_state": ["The learned potential PET-MAD, first guess at the structure, which DFT may not use (15 atoms): 18 s on 4 vCPUs (Intel Xeon).", "r²SCAN+rVV10 single point, 2 runs (15 atoms): 14 s (2×2×2 k-mesh) and 26 s (16 k-points, spin-polarised) on 4 vCPUs (Intel Xeon).", "r²SCAN+rVV10 relaxation, 2 runs (15 atoms): 13 s (4×4×4 k-mesh, 2 steps) and 14 s (16 k-points, 6 steps) on 16 vCPUs (Intel Xeon).", "r²SCAN+rVV10 single point with band energies, 2 runs (15 atoms, 16 k-points): 16 s (bands at 26 k-points) and 25 s (bands at 31 k-points) on 16 vCPUs (Intel Xeon).", "r²SCAN+rVV10+SOC single point with band energies, 2 runs (15 atoms, 2×2×2 k-mesh): 18 s (with a search for the band edges over many further k-points) and 24 s (bands at 8 k-points) on 16 vCPUs (Intel Xeon).", "Together these used 33 vCPU-minutes."]}}